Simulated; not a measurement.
{"formula": "Cu8Sn", "space_group": "I4/mmm", "property": "orbital make-up of the electronic states", "method": {"name": "r²SCAN, with Löwdin's projections of the states", "program": "our DFT code", "known_error": "In our tests on 61 crystals, our DFT code and VASP agreed within 0.05 eV on a centre and 1 point on a share nine times in ten, but another choice of orbitals often changes a share by 10 to 60% of itself, and typically moves a centre by 0.1 eV, or by 0.3 for an early metal's d and 0.7 for a metal's p."}, "notes": ["Our DFT code projects the states on free atoms' orbitals, made orthogonal by Löwdin's method, and our own script averages over energy, so counts and shares are approximate.", "A shell's centre is the mean energy of the middle 80% of its filled states, over all its element's atoms, and its marks are the means around their 10% and 90% points. Its count includes its share of the bonds, so a formally empty shell has one too.", "Energies are from the Fermi level, and states are counted down to −12 eV, or −17 for Sn 5s and Sn 5p. A shell may have gaps between its marks, so its centre is a mean and needn't be a level. Weight in a distant band can pull a mark far out, and the centre too.", "Densities of states are of both spins, and are converged to about 5%, except beside narrow peaks and in dips. Those at the Fermi level are averaged over about 0.1 eV, so beside a steep edge they take in its tail.", "These states are calculated without spin–orbit coupling, which would split Sn 5p.", "The remaining notes are on the crystal's structure and ground state.", "r²SCAN puts grey tin, the reference for Sn, about 0.1 eV per atom too far below white tin, the metal (against the real difference in Mehl et al., arXiv:2010.07168). So a metal's formation energy can be about 0.1 eV too high for each Sn atom, as our fit to measured intermetallics also finds, with a wide scatter. That changes its energy above the hull only where elemental Sn is a competing phase."], "caution": "Some of these results are doubtful; see the notes after them.", "structure": {"cell": {"a": 7.778, "c": 3.745}, "sites": [["Cu", "8h", 0.3257, 0.3257, 0], ["Cu", "8i", 0.3412, 0, 0], ["Sn", "2a", 0, 0, 0]], "relaxed_in": "r²SCAN", "starting_structure": "a calculated one from the Alexandria database"}, "values": {"filled_shells": {"Cu 3d": {"electrons_per_atom": 9.8, "centre_eV": -3.16, "lower_mark_eV": -4.6, "upper_mark_eV": -2.0}, "Sn 5s": {"electrons_per_atom": 1.5, "centre_eV": -8.2, "lower_mark_eV": -10.8, "upper_mark_eV": -1.5}, "Sn 5p": {"electrons_per_atom": 3.4, "centre_eV": -4.36, "lower_mark_eV": -7.4, "upper_mark_eV": -0.7}}, "states_at_the_fermi_level_per_eV_per_atom": 0.29, "mean_states_per_eV_per_atom_in_ranges_from_the_fermi_level": {"−1.5 to 0 eV": 0.36, "−0.3 to 0 eV": 0.29, "0 to 0.3 eV": 0.29, "0 to 1.5 eV": 0.26}, "shares_at_the_fermi_level_percent": {"Cu 3d": 29, "Sn 5p": 18, "Sn 5s": 3, "the rest": 49}, "states_at_the_fermi_level_per_eV_per_atom_of_its_element": {"Cu 3d": 0.094, "Sn 5s": 0.089, "Sn 5p": 0.47}}, "ground_state": {"method": "r²SCAN", "program": "our DFT code", "energy_above_hull_meV_per_atom": 39, "magnetic_order": "none"}, "notes_on_the_results": {"notes": ["Within 1.5 eV of the Fermi level the density of states, per eV and atom and averaged over about 0.1 eV, is highest (0.51) at the lower end of that range. Within 1.5 eV of the Fermi level it is lowest (0.21) at the upper end of that range.", "The rest of the states lies in shells that aren't named, such as most elements' outer s, or in no orbital, as between the atoms. At the Fermi level it is so large that the named shells are a poor description. Most metals' empty p shells aren't projected on, so their neighbours' counts and shares take in part of that weight."]}, "run_times": {"this_property": ["Our DFT code, r²SCAN single point with density of states (9 atoms, 11×11×11 k-mesh, 19×19×19 k-mesh for the density of states): 28 s on 16 vCPUs (AMD EPYC)."]}}